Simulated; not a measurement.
{"formula": "Mo", "space_group": "Im-3m", "property": "dilute substitutional solute", "of": {"solute": "Fe"}, "method": {"name": "r²SCAN supercell, relaxed in a fixed cell and corrected for its strain", "program": "dft", "known_error": "In pure non-magnetic metals, plain r²SCAN missed 22 measured heats of solution by 0.13 eV on average and up to 0.5, 32 changes of volume by 0.6 Å³ and up to 3.8, with transition metals' the worst, and 18 bindings with a vacancy by 0.07 eV and up to 0.2, and all three heats at saturation were 0.3 to 0.7 eV too high."}, "notes": ["One atom of Fe took the place of one of Mo in a supercell of 54 atoms that repeats every 9.5 Å, and the atoms were relaxed in the fixed cell.", "No site between the atoms was calculated. Each relaxation kept its starting symmetry, so a lower form with less would have been missed. Zero-point motion and the entropy of vibrations are left out."], "structure": {"cell": {"a": 3.151}, "sites": [["Mo", "2a", 0, 0, 0]], "relaxed_in": "r²SCAN", "starting_structure": "a measured one from the Crystallography Open Database"}, "values": {"replaces": "Mo", "heat_of_solution_from_its_element_eV": 0.57, "heat_of_solution_at_saturation_eV": 0.57, "change_of_volume_Å3_per_solute_atom": -2.9, "solute_moment_μB": 3.0}, "ground_state": {"method": "r²SCAN", "program": "dft", "energy_above_hull_meV_per_atom": 0, "magnetic_order": "none"}, "notes_on_the_results": {"notes": ["Its heat of solution is 0.57 eV, counted from ferromagnetic bcc Fe (space group Im-3m). None of the compounds of Fe that were calculated would form first, so the heat at saturation is the same. The higher that is, the less dissolves. r²SCAN puts the magnetic metal Fe too low in energy beside many of its compounds, so a heat that is counted from it may be some tenths of an eV too high, above all where the solute loses its moment.", "Relaxing moves the nearest atoms: 14 Mo by 0.01 Å inwards on average. By the cell's stress and the host's bulk modulus, each atom of Fe would shrink the crystal by 2.9 Å³, or 18% of a mean atom's volume. The Fe has a moment of 3.01 μB. A real solute's may fluctuate or be screened, which this calculation can't show, and its size and heat depend on it. The cell has a net moment of 3.31 μB, along the solute's."]}, "run_times": {"this_property": ["Choice of a supercell: 3 s on 16 vCPUs (Intel Xeon).", "r²SCAN single point, 3 runs (1 atom, 24×24×24 k-mesh): 4 to 5 s each on 4 vCPUs (AMD EPYC), summing to 14 s.", "r²SCAN single point, 2 runs (54 atoms, spin-polarised): 22 s (3×3×3 k-mesh) and 2.1 min (256 k-points) on 16 vCPUs (AMD EPYC).", "r²SCAN relaxation in a fixed cell, 3 runs (54 atoms, 3×3×3 k-mesh): from 18 s (5 steps) to 28 s (spin-polarised, 4 steps) on 16 vCPUs (AMD EPYC), summing to 69 s.", "Together these used 59 vCPU-minutes.", "Its runs, timed or not, include those on the perfect crystal, but not any shared ones behind its elements' energies and its competing phases."]}}